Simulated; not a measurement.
{"series": "H2* + Cl* → HCl* + H* on PtSi(011)", "what_changes": "the layer that covers the face", "about": "These values are gathered from the members' own records, and the series may have further members that aren't given here. A pair of members is compared in the methods that have both. The methods disagree on it if two put it in opposite orders, each by more than any stated margin, and it's otherwise too close to tell if one is within that margin. Signs are counted likewise. A percentage is null where the mean size is within the margin. Agreement between methods doesn't show that they're right.", "quantities": [{"quantity": "the top above the reactants, in eV", "methods_and_checks": ["Plane-wave PAW DFT. rev-vdW-DF2 made the structures and vibrations, from starts that learned potentials proposed, and r²SCAN+rVV10, optB88-vdW and RPBE are single points on those structures. optB88-vdW is close kin to rev-vdW-DF2, so their agreement shows little. RPBE has no dispersion, so it binds large fragments too weakly, to the slab and to each other. A star marks what is adsorbed. Energies are electronic, with no zero-point energy unless they say so. PET-MAD ran with D3 dispersion. A covered cell keeps its whole layer, and no barrier to getting through that is counted. Against 15 barriers of small molecules on Ru, Rh, Ir and NiAl, derived from measurements (three are those of functionals that match molecular beams, one of them RPBE), the mean absolute error was 0.41 eV (46% of the mean size) in rev-vdW-DF2, 0.50 (55%) in r²SCAN+rVV10, 0.35 (39%) in optB88-vdW and 0.16 (18%) in RPBE. On average rev-vdW-DF2 put the 7 from the gas 0.56 eV (77%) too low, the 5 splittings on the surface 0.29 eV (31%) too low and the 3 recombinations 0.28 eV (22%) too high. In rev-vdW-DF2, 29 differences between them of over 0.2 eV (0.87 on average) were 58% off, and 86% had the right sign. So rev-vdW-DF2 missed our pass mark (0.2 eV and 25%, with differences under 50% off and 85% right in sign). RPBE met it. Trends between faces are barely tested. No measured case had a halogen, a precursor or a large ligand, or was on Mo or a silicide. That check is of clean faces. Among spectators only two values were checked, water's binding among O on Ru and CO's barrier to burning among O on Rh (with 0.44 of a layer, against the measured 0.5), and the mean absolute error was 0.18 eV (20% of the mean size) in rev-vdW-DF2, 0.33 (37%) in r²SCAN+rVV10, 0.18 (21%) in optB88-vdW and 0.27 (30%) in RPBE. These are too few for a pass."], "members": [{"member": "none", "rev-vdW-DF2": 1.12, "r²SCAN+rVV10": 1.09, "optB88-vdW": 1.23, "RPBE": 1.23}, {"member": "Cl*, 10 in the cell, or 6.3 a nm²", "note": "Its own record lists doubts. ", "rev-vdW-DF2": 0.77, "r²SCAN+rVV10": 0.69, "optB88-vdW": 0.9, "RPBE": 1.1}], "agreement": {"margin": 0.05, "all methods but RPBE": {"on_each_member's_sign": {"agree": 2, "disagree": 0}, "on_each_pair's_order": {"agree": 1, "disagree": 0}}, "all methods": {"on_each_member's_sign": {"agree": 2, "disagree": 0}, "on_each_pair's_order": {"agree": 1, "disagree": 0}}, "r²SCAN+rVV10 against rev-vdW-DF2": {"on_each_member's_sign": {"agree": 2, "disagree": 0}, "on_each_pair's_order": {"agree": 1, "disagree": 0}, "mean_difference": -0.055, "mean_absolute_difference_as_percent_of_the_mean_size": 5.8, "mean_absolute_difference_in_changes_between_members_as_percent_of_their_mean_size": 14.3}, "optB88-vdW against rev-vdW-DF2": {"on_each_member's_sign": {"agree": 2, "disagree": 0}, "on_each_pair's_order": {"agree": 1, "disagree": 0}, "mean_difference": 0.12, "mean_absolute_difference_as_percent_of_the_mean_size": 12.7, "mean_absolute_difference_in_changes_between_members_as_percent_of_their_mean_size": 5.7}, "RPBE against rev-vdW-DF2": {"on_each_member's_sign": {"agree": 2, "disagree": 0}, "on_each_pair's_order": {"agree": 1, "disagree": 0}, "mean_difference": 0.22, "mean_absolute_difference_as_percent_of_the_mean_size": 23.3, "mean_absolute_difference_in_changes_between_members_as_percent_of_their_mean_size": 62.9}}}]}